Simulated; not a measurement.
{"material": "amorphous SiO₂/largely crystalline HfO₂ with an oxide layer of 75% Sc and 25% Ag", "family": "dipole layers between amorphous silica and largely crystalline hafnia", "design": {"dopant": "Sc", "codopant": "Ag", "share": 25}, "added_cations_1e14_per_cm2": {"Ag": 1.81, "Sc": 5.44}, "method": "Learned potentials made this structure. NEP89 quenched the two films, and PET-MAD relaxed them, and then, with every mass set to 25 u, melted the middle of the stack at 5000 K, held it at 3200 K for 4.5 ps, cooled it to 1400 K in 9 ps and then to 100 K, and relaxed it. r²SCAN at 500 eV (PAW, Γ point, dipole correction) then relaxed it for up to 12 steps, towards 0.12 eV/Å. Atoms tagged 0 stayed where the potentials put them, and those tagged 2 moved as one body. The undoped stacks' and crystalline oxides' values were calculated beforehand in the DFT code, with the same PAW files. A threshold shift is the vacuum step of a blank, which is the same stack with a layer of HfO₂, less this stack's.", "check_against_measurements": "This method missed its check: for six elements, differences between mean shifts were 0.32 V off, where 0.25 was allowed and predicting no change gives 0.44. That supports a large change's direction, and not its size. The other quantities are unchecked. No measured shift was compared for Ag. Measured with Sc alone, in other stacks: −0.05 V for a whole film of its oxide, with fixed charge taken out (Adachi et al., ECS Transactions 11(4), 157, 2007).", "limits": "There is no silicon channel, gate metal or fixed charge, and the layer was put at the interface by hand. The potentials have no explicit long-range electrostatics. PET-MAD's energies favour large dipoles more than r²SCAN's do, so it probably exaggerates differences between layers. The slab's free faces can set its gap. The melt's height is fixed by an assumed volume for each oxide, which the added thickness mostly repeats.", "note": "This is one small glass. Its step scatters from glass to glass by 0.6 to 1.2 V, depending on the layer, so only the mean of many is a prediction. A state's shares are as the DFT code divides it among the atoms, and another division would give other shares.", "zero_of_the_shifts": "The blank only adds HfO₂ to HfO₂, which should shift nothing, yet its vacuum step lies 0.26 ± 0.05 V from that of the stack with no layer, for an unknown cause. So the zero of these shifts is unsure by about that much, and those from the blank were mostly more negative than the measured ones.", "threshold_shift_of_all_cells_V": {"mean": -0.388, "standard_error": 0.074, "cells": 125, "mean_from_the_stack_with_no_layer": -0.122}, "r2SCAN": {"vacuum_step_hafnia_less_silica_eV": -1.196, "slab_gap_eV": 3.086, "highest_filled_state_shares": {"O": 0.4, "Si": 0.02, "Hf": 0.0, "Sc": 0.01, "Ag": 0.57}, "lowest_empty_state_shares": {"O": 0.41, "Si": 0.03, "Hf": 0.05, "Sc": 0.03, "Ag": 0.48}, "threshold_shift_V": 0.141, "largest_force_left_eV_per_angstrom": 0.102, "dopants": {"Ag": {"effective_coordination_number": 2.85, "oxygen_bond_angstrom": 2.277, "share_of_its_oxygens_on_Si": 0.6, "share_of_its_oxygens_on_Hf": 0.4}, "Sc": {"effective_coordination_number": 4.72, "oxygen_bond_angstrom": 2.058, "share_of_its_oxygens_on_Si": 0.48, "share_of_its_oxygens_on_Hf": 0.52}}, "Si_O_Si_bridges": 43, "oxygens_on_one_Si": 10, "O_O_bonds": 0}, "structure_from_the_learned_potentials": {"cell_angstrom": [10.5, 10.5, 29.0], "elements": "O Si O O O Si Si Si Si O O Si O O Si O O Si O O O Si O O O O O Si Si Si O O O O O Si O Si O Si O O O Si Si O O O Si Si O O Si O Si O O O O O O Si O O Si O O O O O O Si Hf O O Hf O Hf O Hf O O Hf O Hf O O O O O Hf Hf Hf O O Hf O O O Hf O Hf O Hf O O O O Hf Hf Hf Hf O Hf O O O Hf O O O O O Hf O Hf O O O O Hf O O O O Hf O O O O O Hf O O Sc O O Sc O Sc O O Sc O Sc Ag O Sc O O Ag O", "tags": "000101101000011110101101111000110100010111000001100111101000011001010111222211211122221111112221221122221111221112222112212122111112211121222211111111111111111111", "positions_angstrom": [[9.705, 2.914, 5.433], [5.353, 4.503, 6.843], [2.316, 9.972, 5.957], [5.801, 3.844, 10.789], [0.91, 6.389, 7.773], [9.19, 7.462, 15.145], [5.036, 9.368, 11.679], [0.956, 6.766, 6.174], [5.12, 1.201, 13.626], [6.154, 0.969, 8.039], [7.594, 1.298, 5.871], [10.492, 2.656, 8.583], [0.578, 3.699, 7.487], [8.394, 7.983, 10.932], [4.499, 2.8, 10.986], [1.687, 7.372, 10.185], [2.041, 10.003, 10.331], [9.18, 1.547, 6.209], [5.375, 10.124, 10.264], [6.654, 5.392, 6.464], [0.591, 4.676, 11.79], [2.188, 8.6, 11.156], [1.204, 1.643, 8.961], [1.4, 8.791, 12.567], [8.136, 7.629, 13.826], [5.207, 2.203, 12.308], [8.593, 4.439, 11.919], [7.882, 5.614, 7.47], [3.874, 9.891, 6.494], [2.011, 6.292, 8.959], [2.172, 4.916, 9.765], [6.654, 6.219, 10.209], [5.508, 2.968, 6.326], [0.995, 6.116, 17.794], [10.183, 0.298, 5.86], [0.75, 9.684, 6.423], [4.953, 0.424, 5.791], [8.116, 6.888, 9.799], [9.308, 1.839, 7.808], [2.22, 4.649, 11.393], [9.961, 0.09, 10.233], [4.645, 10.328, 12.93], [0.666, 5.363, 5.351], [6.073, 1.426, 6.473], [3.725, 6.947, 6.656], [9.153, 5.271, 6.625], [5.13, 4.514, 8.464], [3.005, 3.218, 11.383], [9.736, 4.617, 10.816], [10.303, 4.247, 6.166], [4.221, 5.457, 6.199], [9.929, 3.335, 9.897], [0.866, 0.1, 9.404], [8.872, 9.779, 12.618], [6.294, 4.776, 9.561], [3.804, 10.355, 8.058], [8.143, 1.576, 11.524], [2.442, 7.147, 5.72], [4.506, 8.368, 6.419], [0.769, 9.697, 8.056], [0.193, 8.203, 5.957], [7.925, 8.464, 12.439], [6.342, 8.623, 12.238], [7.91, 7.113, 8.12], [4.909, 0.551, 9.008], [4.049, 1.718, 14.665], [7.689, 4.542, 8.691], [4.348, 1.904, 9.679], [3.37, 6.848, 8.253], [3.786, 8.384, 11.427], [9.465, 5.954, 9.953], [9.389, 0.589, 11.689], [0.857, 6.513, 23.211], [0.848, 2.51, 21.643], [0.857, 5.036, 21.827], [4.355, 1.259, 23.223], [1.042, 0.963, 17.839], [0.954, 2.269, 16.063], [2.606, 5.362, 23.643], [2.531, 10.11, 18.422], [4.268, 5.946, 17.862], [7.885, 9.351, 17.977], [6.104, 3.922, 22.117], [6.107, 0.11, 23.649], [0.853, 1.255, 23.222], [7.853, 10.289, 21.828], [6.426, 1.09, 16.811], [0.585, 3.543, 17.887], [2.59, 8.856, 19.972], [4.365, 3.487, 18.255], [5.986, 4.727, 18.082], [4.234, 2.12, 19.65], [7.855, 6.511, 23.213], [4.351, 7.759, 21.635], [0.855, 10.291, 21.821], [0.68, 2.27, 19.481], [2.604, 2.552, 23.597], [7.85, 2.512, 21.637], [6.65, 1.476, 14.115], [9.73, 10.261, 17.404], [6.107, 7.802, 23.591], [7.854, 1.26, 23.221], [4.356, 10.287, 21.834], [2.605, 3.92, 22.121], [6.175, 3.757, 19.953], [1.403, 0.547, 15.22], [2.446, 3.61, 19.89], [9.729, 8.988, 15.527], [6.104, 9.174, 22.119], [9.604, 9.176, 22.107], [5.966, 10.246, 18.186], [2.522, 4.818, 18.192], [9.416, 1.398, 16.257], [4.355, 6.506, 23.218], [2.598, 7.804, 23.588], [9.597, 2.556, 23.599], [7.85, 7.762, 21.628], [0.809, 7.49, 19.419], [2.494, 1.052, 19.88], [9.606, 5.367, 23.641], [4.354, 5.035, 21.828], [9.326, 1.139, 19.049], [9.605, 7.807, 23.578], [4.398, 7.414, 19.385], [4.351, 2.508, 21.638], [2.603, 9.173, 22.113], [9.415, 6.465, 19.277], [9.603, 3.545, 20.07], [2.611, 6.375, 19.683], [6.09, 8.916, 19.958], [7.937, 7.889, 19.508], [9.606, 0.112, 23.639], [6.105, 5.36, 23.641], [9.673, 8.876, 20.022], [4.312, 8.903, 18.002], [7.91, 2.519, 19.534], [2.6, 0.11, 23.642], [6.404, 6.52, 19.069], [7.854, 5.039, 21.826], [0.857, 7.761, 21.624], [6.102, 2.553, 23.592], [9.603, 3.924, 22.122], [6.134, 1.181, 19.585], [5.972, 3.776, 16.259], [0.421, 10.062, 13.881], [0.463, 3.595, 14.742], [7.961, 3.812, 17.921], [9.64, 5.264, 17.718], [4.088, 0.898, 17.907], [4.542, 2.385, 16.441], [10.294, 6.482, 14.444], [8.694, 6.593, 16.436], [7.301, 2.905, 12.61], [3.022, 5.502, 12.464], [9.769, 4.662, 13.734], [2.946, 4.282, 14.346], [0.852, 8.952, 17.958], [7.592, 2.429, 15.812], [8.171, 3.617, 14.302], [2.698, 3.439, 16.403], [1.843, 6.85, 13.726], [0.07, 1.074, 12.66]]}, "structure_after_r2SCAN": {"cell_angstrom": [10.5, 10.5, 29.0], "elements": "O Si O O O Si Si Si Si O O Si O O Si O O Si O O O Si O O O O O Si Si Si O O O O O Si O Si O Si O O O Si Si O O O Si Si O O Si O Si O O O O O O Si O O Si O O O O O O Si Hf O O Hf O Hf O Hf O O Hf O Hf O O O O O Hf Hf Hf O O Hf O O O Hf O Hf O Hf O O O O Hf Hf Hf Hf O Hf O O O Hf O O O O O Hf O Hf O O O O Hf O O O O Hf O O O O O Hf O O Sc O O Sc O Sc O O Sc O Sc Ag O Sc O O Ag O", "tags": "000101101000011110101101111000110100010111000001100111101000011001010111222211211122221111112221221122221111221112222112212122111112211121222211111111111111111111", "positions_angstrom": [[9.705, 2.914, 5.433], [5.353, 4.503, 6.843], [2.316, 9.972, 5.957], [5.756, 3.862, 10.784], [0.91, 6.389, 7.773], [9.098, 7.292, 15.006], [5.014, 9.283, 11.591], [0.956, 6.766, 6.174], [5.044, 1.125, 13.503], [6.154, 0.969, 8.039], [7.594, 1.298, 5.871], [10.492, 2.656, 8.583], [0.578, 3.699, 7.487], [8.387, 8.047, 10.826], [4.454, 2.811, 10.943], [1.632, 7.359, 10.156], [2.031, 9.99, 10.33], [9.18, 1.547, 6.209], [5.385, 10.091, 10.221], [6.654, 5.392, 6.464], [0.566, 4.664, 11.773], [2.167, 8.565, 11.117], [1.204, 1.643, 8.961], [1.377, 8.699, 12.523], [8.126, 7.465, 13.639], [5.172, 2.141, 12.213], [8.548, 4.408, 11.881], [7.882, 5.614, 7.47], [3.874, 9.891, 6.494], [2.011, 6.292, 8.959], [2.174, 4.914, 9.755], [6.662, 6.218, 10.203], [5.508, 2.968, 6.326], [0.754, 5.869, 17.602], [10.183, 0.298, 5.86], [0.75, 9.684, 6.423], [4.953, 0.424, 5.791], [8.118, 6.888, 9.77], [9.308, 1.839, 7.808], [2.19, 4.656, 11.383], [9.952, 0.083, 10.221], [4.612, 10.237, 12.828], [0.666, 5.363, 5.351], [6.073, 1.426, 6.473], [3.725, 6.947, 6.656], [9.153, 5.271, 6.625], [5.13, 4.514, 8.464], [2.973, 3.222, 11.38], [9.714, 4.606, 10.808], [10.303, 4.247, 6.166], [4.221, 5.457, 6.199], [9.914, 3.33, 9.886], [0.861, 0.099, 9.403], [8.79, 9.75, 12.582], [6.29, 4.78, 9.56], [3.804, 10.355, 8.058], [8.135, 1.573, 11.492], [2.442, 7.147, 5.72], [4.506, 8.368, 6.419], [0.769, 9.697, 8.056], [0.193, 8.203, 5.957], [7.89, 8.415, 12.342], [6.303, 8.518, 12.157], [7.91, 7.113, 8.12], [4.909, 0.551, 9.008], [3.899, 1.61, 14.47], [7.689, 4.542, 8.691], [4.319, 1.904, 9.646], [3.37, 6.848, 8.253], [3.766, 8.308, 11.327], [9.458, 5.955, 9.965], [9.355, 0.563, 11.672], [0.603, 6.241, 22.985], [0.594, 2.239, 21.417], [0.602, 4.764, 21.601], [4.1, 0.987, 22.997], [0.793, 0.736, 17.688], [0.75, 2.058, 15.903], [2.352, 5.091, 23.417], [2.294, 9.87, 18.19], [4.016, 5.722, 17.648], [7.632, 9.132, 17.761], [5.85, 3.651, 21.891], [5.852, -0.161, 23.423], [0.599, 0.984, 22.997], [7.598, 10.018, 21.603], [6.235, 0.962, 16.698], [0.339, 3.306, 17.682], [2.359, 8.594, 19.732], [4.158, 3.269, 18.084], [5.749, 4.521, 17.873], [3.984, 1.859, 19.434], [7.601, 6.24, 22.988], [4.097, 7.488, 21.409], [0.6, 10.019, 21.595], [0.432, 2.031, 19.286], [2.349, 2.281, 23.371], [7.596, 2.241, 21.411], [6.557, 1.391, 14.022], [9.505, 10.046, 17.248], [5.853, 7.53, 23.365], [7.6, 0.989, 22.995], [4.102, 10.016, 21.608], [2.35, 3.649, 21.895], [5.971, 3.536, 19.736], [1.322, 0.303, 15.189], [2.195, 3.339, 19.673], [9.552, 8.824, 15.417], [5.85, 8.902, 21.893], [9.35, 8.905, 21.881], [5.728, 10.023, 17.97], [2.292, 4.583, 18.0], [9.237, 1.197, 16.083], [4.101, 6.235, 22.992], [2.344, 7.533, 23.362], [9.343, 2.285, 23.373], [7.596, 7.49, 21.402], [0.567, 7.246, 19.2], [2.269, 0.775, 19.681], [9.352, 5.096, 23.415], [4.1, 4.764, 21.602], [9.069, 0.899, 18.872], [9.351, 7.536, 23.352], [4.145, 7.193, 19.151], [4.097, 2.237, 21.412], [2.349, 8.902, 21.887], [9.162, 6.243, 19.051], [9.347, 3.308, 19.844], [2.372, 6.12, 19.482], [5.83, 8.678, 19.733], [7.687, 7.666, 19.282], [9.352, -0.159, 23.413], [5.851, 5.089, 23.416], [9.425, 8.644, 19.789], [4.076, 8.672, 17.764], [7.654, 2.276, 19.317], [2.346, -0.161, 23.416], [6.167, 6.315, 18.813], [7.6, 4.768, 21.6], [0.603, 7.49, 21.398], [5.848, 2.282, 23.366], [9.349, 3.653, 21.896], [5.883, 0.929, 19.399], [5.729, 3.62, 16.05], [0.331, 9.902, 13.811], [0.348, 3.402, 14.57], [7.737, 3.562, 17.678], [9.414, 5.007, 17.529], [3.854, 0.669, 17.686], [4.351, 2.182, 16.274], [10.3, 6.393, 14.372], [8.531, 6.355, 16.209], [7.224, 2.881, 12.562], [2.988, 5.524, 12.442], [9.668, 4.585, 13.698], [2.818, 4.24, 14.293], [0.617, 8.713, 17.756], [7.436, 2.316, 15.722], [8.056, 3.56, 14.262], [2.491, 3.227, 16.26], [1.889, 6.858, 13.837], [0.034, 0.985, 12.67]]}, "run_times": ["melt and quench of 2 cells with the learned potential PET-MAD, 64 runs (162 atoms): 1,986 to 4,595 s each on 4 vCPUs (AMD EPYC, Intel Xeon).", "r²SCAN relaxation, 125 runs (162 atoms): 136 to 668 s each on 16 vCPUs (AMD EPYC, Intel Xeon).", "HSE06 single point, 4 runs (162 atoms): 524 to 683 s each on 16 vCPUs (AMD EPYC)."]}